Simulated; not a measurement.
{"material": "β-Al₀.₂₅Ga₁.₇₅O₃/β-Al₀.₇₅In₀.₂₅GaO₃ on β-Al₀.₂₅Ga₁.₇₅O₃(−201)", "family": "junctions of β-Ga₂O₃'s alloys", "design": {"substrate": "beta-Al0.25Ga1.75O3", "face": "-201", "first": "beta-Al0.25Ga1.75O3", "second": "beta-Al0.75In0.25GaO3"}, "junction": "β-Al₀.₂₅Ga₁.₇₅O₃/β-Al₀.₇₅In₀.₂₅GaO₃ on β-Al₀.₂₅Ga₁.₇₅O₃(−201)", "structure": "β-gallia", "substrate": "β-Al₀.₂₅Ga₁.₇₅O₃", "face": "(−201)", "method": {"program": "dft", "version": "0.2.0 for most permittivities and relaxations of superlattices", "settings": "PAW at 520 eV. Each layer is relaxed in r²SCAN as a strained bulk crystal. Its band edges are those of a dielectric-dependent hybrid, which is PBE0 with its share of exact exchange set once to the inverse of the layer's electronic permittivity in r²SCAN. r²SCAN adds the shifts from a finer k-mesh and from spin–orbit coupling. The potentials at the atoms of an r²SCAN superlattice line up the two layers, whose middles are held while the interfaces relax, and the barriers are the mean of its two interfaces'."}, "check_against_measurements": {"summary": "The barrier for electrons was compared with 10 measured junctions of β-(Al,Ga)₂O₃ on β-Ga₂O₃ (Bhuiyan et al., 2020, 2021 and 2023; Wakabayashi et al., 2018), each a valence offset from photoemission plus measured gaps, with up to 52% Al, which was rounded to eighths. Its mean error was 0.07 eV in a value and 0.12 eV in a change between two junctions, but nine of the ten come from one laboratory and are uncertain by 0.15 to 0.2 eV, and four are on (100), which isn't offered here since its calculated value depends by up to 0.2 eV on where the alloy's cell is cut. The barrier for holes, on which the type of alignment rests, failed its check, and the face's effect, alloys with In or more Al, other substrates and the gaps are unchecked.", "properties": {"barrier for electrons": {"bar": "met", "least_change_taken_as_resolved": "0.2 eV"}}, "failed": {"barrier for holes": "an error in a change of 0.133 eV, against a bar of 0.06 and 0.125 for predicting no change"}}, "warnings": "An alloy is one small ordered cell, the interfaces are undoped, and the atoms don't vibrate. Whether a layer could be grown, or would relax its strain, separate or take another structure, is untested.", "definitions": "The barrier for electrons is the second layer's conduction edge less the first's, and that for holes is the first's valence edge less the second's. Of the four methods, the last is the result, and the only one that the check against measurements speaks of. The substrate only sets the lattice in the plane. Strain is positive under tension, against a lattice that in an alloy is interpolated linearly between calculated ones.", "barriers_from_the_first_layer_into_the_second_eV": {"r²SCAN": {"electrons": 0.331, "holes": -0.168}, "HSE06": {"electrons": 0.289, "holes": -0.161}, "dielectric-dependent hybrid": {"electrons": 0.337, "holes": -0.074}, "that hybrid with spin–orbit coupling": {"electrons": 0.337, "holes": -0.074}}, "calculated_alignment": "between straddling and staggered, as one barrier is under 0.1 eV", "layers": [{"material": "β-Al₀.₂₅Ga₁.₇₅O₃", "is_an_ordered_model_of_an_alloy": true, "strains_along_the_cell_vectors_in_the_plane_percent": [0.0, 0.0], "principal_strains_in_the_plane_percent": [0.0, 0.0], "strain_along_the_growth_percent": -0.02, "mean_bonds_A": {"Al–O": 1.944, "Ga–O": 1.994, "Ga–O in tetrahedra": 1.844}, "electronic_permittivity_r2scan": 3.66, "share_of_exact_exchange": 0.273, "orbitals_of_the_edges_r2scan": {"valence": {"O 2p": 0.985, "Ga 4p": 0.006, "Ga 3d": 0.006}, "conduction": {"O 2s": 0.314, "O 2p": 0.026, "Al 3s": 0.04, "Ga 4s": 0.607, "Ga 4p": 0.013}}, "gap_eV": {"r²SCAN": 3.2, "HSE06": 4.341, "dielectric-dependent hybrid": 5.305, "that hybrid with spin–orbit coupling": 5.306}, "structure_before_relaxing_A": {"symbols": ["O", "O", "O", "O", "O", "O", "O", "O", "O", "O", "O", "O", "Al", "Ga", "Ga", "Ga", "Ga", "Ga", "Ga", "Ga"], "cell": [[14.667511, 0.0, 0.0], [0.0, 3.023, 0.0], [3.412467, 0.0, 4.671327]], "positions": [[3.277985, 0.0, 1.013678], [10.61174, 1.5115, 1.013678], [12.998115, 0.0, 1.027692], [5.664359, 1.5115, 1.027692], [8.179389, 0.0, 1.237902], [15.513145, 1.5115, 1.237902], [9.900589, 0.0, 3.433425], [2.566833, 1.5115, 3.433425], [5.081864, 0.0, 3.643635], [12.415619, 1.5115, 3.643635], [14.801993, 0.0, 3.657649], [7.468238, 1.5115, 3.657649], [5.007429, 0.0, 0.028028], [12.341184, 1.5115, 0.028028], [13.07255, 0.0, 4.643299], [5.738794, 1.5115, 4.643299], [14.661235, 0.0, 1.798461], [7.327479, 1.5115, 1.798461], [3.418743, 0.0, 2.872866], [10.752499, 1.5115, 2.872866]]}, "structure_after_relaxing_A": {"symbols": ["O", "O", "O", "O", "O", "O", "O", "O", "O", "O", "O", "O", "Al", "Ga", "Ga", "Ga", "Ga", "Ga", "Ga", "Ga"], "cell": [[14.667511, 0.0, 0.0], [0.0, 3.023, 0.0], [3.418365, 0.0, 4.670332]], "positions": [[3.348426, 0.0, 0.992614], [10.602073, 1.5115, 1.027142], [13.016081, 0.0, 1.026206], [5.652694, 1.5115, 0.965812], [8.155614, -0.0, 1.240711], [15.542007, 1.5115, 1.22541], [9.848646, -0.0, 3.478778], [2.58586, 1.5115, 3.43336], [5.116913, 0.0, 3.625175], [12.385878, 1.5115, 3.645268], [14.798627, 0.0, 3.661733], [7.510431, 1.5115, 3.672366], [5.010356, -0.0, 0.008411], [12.346613, 1.5115, 0.019455], [13.047528, -0.0, 4.664963], [5.772477, 1.5115, 4.653606], [14.671639, 0.0, 1.803417], [7.281745, 1.5115, 1.811604], [3.452459, 0.0, 2.855527], [10.712692, 1.5115, 2.891764]]}}, {"material": "β-Al₀.₇₅In₀.₂₅GaO₃", "is_an_ordered_model_of_an_alloy": true, "strains_along_the_cell_vectors_in_the_plane_percent": [-0.82, -0.46], "principal_strains_in_the_plane_percent": [-0.82, -0.46], "strain_along_the_growth_percent": 0.48, "mean_bonds_A": {"In–O": 2.129, "Al–O": 1.945, "Ga–O in tetrahedra": 1.844}, "electronic_permittivity_r2scan": 3.49, "share_of_exact_exchange": 0.286, "orbitals_of_the_edges_r2scan": {"valence": {"O 2p": 0.979, "Ga 4p": 0.006}, "conduction": {"O 2s": 0.294, "O 2p": 0.073, "In 5s": 0.152, "Al 3s": 0.122, "Ga 4s": 0.343, "Ga 4p": 0.01}}, "gap_eV": {"r²SCAN": 3.362, "HSE06": 4.47, "dielectric-dependent hybrid": 5.569, "that hybrid with spin–orbit coupling": 5.57}, "structure_before_relaxing_A": {"symbols": ["O", "O", "O", "O", "O", "O", "O", "O", "O", "O", "O", "O", "In", "Al", "Al", "Al", "Ga", "Ga", "Ga", "Ga"], "cell": [[14.667511, 0.0, 0.0], [0.0, 3.023, 0.0], [3.432858, 0.0, 4.690244]], "positions": [[3.28241, 0.0, 1.017783], [10.616165, 1.5115, 1.017783], [13.002601, 0.0, 1.031854], [5.668845, 1.5115, 1.031854], [8.184793, 0.0, 1.242915], [15.518549, 1.5115, 1.242915], [9.915577, 0.0, 3.447329], [2.581821, 1.5115, 3.447329], [5.097769, 0.0, 3.65839], [12.431525, 1.5115, 3.65839], [14.81796, 0.0, 3.672461], [7.484204, 1.5115, 3.672461], [5.007551, 0.0, 0.028141], [12.341307, 1.5115, 0.028141], [13.092819, 0.0, 4.662102], [5.759063, 1.5115, 4.662102], [14.669086, 0.0, 1.805744], [7.33533, 1.5115, 1.805744], [3.431284, 0.0, 2.8845], [10.76504, 1.5115, 2.8845]]}, "structure_after_relaxing_A": {"symbols": ["O", "O", "O", "O", "O", "O", "O", "O", "O", "O", "O", "O", "In", "Al", "Al", "Al", "Ga", "Ga", "Ga", "Ga"], "cell": [[14.667511, 0.0, 0.0], [0.0, 3.023, 0.0], [3.452088, 0.0, 4.6946]], "positions": [[3.099401, 0.0, 1.045138], [10.681902, 1.5115, 0.944439], [12.949792, 0.0, 0.993482], [5.746141, 1.5115, 1.204584], [8.330993, 0.0, 1.20678], [15.459017, 1.5115, 1.234276], [10.117747, 0.0, 3.360433], [2.503451, 1.5115, 3.498134], [4.983438, 0.0, 3.771683], [12.566171, 1.5115, 3.710508], [14.839646, 0.0, 3.691484], [7.327753, 1.5115, 3.641153], [5.01761, 0.0, -0.007249], [12.324964, 1.5115, -0.01678], [13.201365, 0.0, 4.67426], [5.637823, 1.5115, 4.697295], [14.604636, 0.0, 1.820361], [7.452874, 1.5115, 1.787525], [3.363425, 0.0, 2.901549], [10.98784, 1.5115, 2.78694]]}}], "superlattice": {"thicknesses_A": {"β-Al₀.₂₅Ga₁.₇₅O₃": 14.0, "β-Al₀.₇₅In₀.₂₅GaO₃": 14.1}, "atoms_held": [1, 4, 7, 10, 13, 16, 19, 22, 25, 28, 31, 34, 37, 40, 43, 46, 49, 52, 55, 58, 61, 64, 67, 70, 73, 76, 79, 82, 85, 88, 91, 94, 97, 100, 103, 106, 109, 112, 115, 118], "structure_before_relaxing_A": {"symbols": ["O", "O", "O", "O", "O", "O", "O", "O", "O", "O", "O", "O", "O", "O", "O", "O", "O", "O", "O", "O", "O", "O", "O", "O", "O", "O", "O", "O", "O", "O", "O", "O", "O", "O", "O", "O", "Al", "Al", "Al", "Ga", "Ga", "Ga", "Ga", "Ga", "Ga", "Ga", "Ga", "Ga", "Ga", "Ga", "Ga", "Ga", "Ga", "Ga", "Ga", "Ga", "Ga", "Ga", "Ga", "Ga", "O", "O", "O", "O", "O", "O", "O", "O", "O", "O", "O", "O", "O", "O", "O", "O", "O", "O", "O", "O", "O", "O", "O", "O", "O", "O", "O", "O", "O", "O", "O", "O", "O", "O", "O", "O", "In", "In", "In", "Al", "Al", "Al", "Al", "Al", "Al", "Al", "Al", "Al", "Ga", "Ga", "Ga", "Ga", "Ga", "Ga", "Ga", "Ga", "Ga", "Ga", "Ga", "Ga"], "cell": [[14.667511, 0.0, 0.0], [0.0, 3.023, 0.0], [5.943848, 0.0, 28.094796]], "positions": [[3.348426, 0.0, 0.992614], [6.766791, 0.0, 5.662946], [10.185156, 0.0, 10.333278], [10.602073, 1.5115, 1.027142], [14.020438, 1.5115, 5.697474], [2.771292, 1.5115, 10.367806], [13.016081, 0.0, 1.026206], [1.766935, 0.0, 5.696538], [5.1853, 0.0, 10.36687], [5.652694, 1.5115, 0.965812], [9.071059, 1.5115, 5.636144], [12.489424, 1.5115, 10.306476], [8.155614, 0.0, 1.240711], [11.573979, 0.0, 5.911043], [14.992344, 0.0, 10.581375], [0.874496, 1.5115, 1.22541], [4.292861, 1.5115, 5.895742], [7.711226, 1.5115, 10.566074], [9.848646, 0.0, 3.478778], [13.267011, 0.0, 8.14911], [16.685376, 0.0, 12.819442], [2.58586, 1.5115, 3.43336], [6.004225, 1.5115, 8.103692], [9.42259, 1.5115, 12.774024], [5.116913, 0.0, 3.625175], [8.535278, 0.0, 8.295507], [11.953643, 0.0, 12.965839], [12.385878, 1.5115, 3.645268], [15.804243, 1.5115, 8.3156], [4.555097, 1.5115, 12.985932], [14.798627, 0.0, 3.661733], [3.549481, 0.0, 8.332065], [6.967846, 0.0, 13.002397], [7.510431, 1.5115, 3.672366], [10.928796, 1.5115, 8.342698], [14.347161, 1.5115, 13.01303], [5.010356, 0.0, 0.008411], [8.428721, 0.0, 4.678743], [11.847086, 0.0, 9.349075], [12.346613, 1.5115, 0.019455], [1.097467, 1.5115, 4.689787], [4.515832, 1.5115, 9.360119], [13.047528, 0.0, 4.664963], [16.465893, 0.0, 9.335295], [5.216747, 0.0, 14.005627], [5.772477, 1.5115, 4.653606], [9.190842, 1.5115, 9.323938], [12.609207, 1.5115, 13.99427], [14.671639, 0.0, 1.803417], [3.422493, 0.0, 6.473749], [6.840858, 0.0, 11.144081], [7.281745, 1.5115, 1.811604], [10.70011, 1.5115, 6.481936], [14.118475, 1.5115, 11.152268], [3.452459, 0.0, 2.855527], [6.870824, 0.0, 7.525859], [10.289189, 0.0, 12.196191], [10.712692, 1.5115, 2.891764], [14.131057, 1.5115, 7.562096], [2.881911, 1.5115, 12.232428], [13.354496, 0.0, 15.056134], [16.806584, 0.0, 19.750734], [5.591161, 0.0, 24.445334], [6.269486, 1.5115, 14.955435], [9.721574, 1.5115, 19.650035], [13.173662, 1.5115, 24.344635], [8.537376, 0.0, 15.004478], [11.989464, 0.0, 19.699078], [15.441552, 0.0, 24.393678], [16.001236, 1.5115, 15.21558], [4.785813, 1.5115, 19.91018], [8.237901, 1.5115, 24.60478], [3.918577, 0.0, 15.217776], [7.370665, 0.0, 19.912376], [10.822753, 0.0, 24.606976], [11.046601, 1.5115, 15.245272], [14.498689, 1.5115, 19.939872], [17.950777, 1.5115, 24.634472], [5.705331, 0.0, 17.371429], [9.157419, 0.0, 22.066029], [12.609507, 0.0, 26.760629], [12.758546, 1.5115, 17.50913], [16.210634, 1.5115, 22.20373], [19.662722, 1.5115, 26.89833], [15.238533, 0.0, 17.782679], [18.690621, 0.0, 22.477279], [7.475198, 0.0, 27.171879], [8.153755, 1.5115, 17.721504], [11.605843, 1.5115, 22.416104], [15.057931, 1.5115, 27.110704], [10.42723, 0.0, 17.70248], [13.879318, 0.0, 22.39708], [17.331406, 0.0, 27.09168], [17.582848, 1.5115, 17.652149], [6.367425, 1.5115, 22.346749], [9.819513, 1.5115, 27.041349], [15.272705, 0.0, 14.003747], [4.057282, 0.0, 18.698347], [7.50937, 0.0, 23.392947], [7.912548, 1.5115, 13.994216], [11.364636, 1.5115, 18.688816], [14.816724, 1.5115, 23.383416], [8.788949, 0.0, 18.685256], [12.241037, 0.0, 23.379856], [15.693125, 0.0, 28.074456], [15.892918, 1.5115, 18.708291], [19.345006, 1.5115, 23.402891], [2.185735, 1.5115, 0.002695], [10.19222, 0.0, 15.831357], [13.644308, 0.0, 20.525957], [17.096396, 0.0, 25.220557], [17.707969, 1.5115, 15.798521], [6.492546, 1.5115, 20.493121], [9.944634, 1.5115, 25.187721], [13.61852, 0.0, 16.912545], [17.070608, 0.0, 21.607145], [5.855185, 0.0, 26.301745], [6.575424, 1.5115, 16.797936], [10.027512, 1.5115, 21.492536], [13.4796, 1.5115, 26.187136]]}, "structure_after_relaxing_A": {"symbols": ["O", "O", "O", "O", "O", "O", "O", "O", "O", "O", "O", "O", "O", "O", "O", "O", "O", "O", "O", "O", "O", "O", "O", "O", "O", "O", "O", "O", "O", "O", "O", "O", "O", "O", "O", "O", "Al", "Al", "Al", "Ga", "Ga", "Ga", "Ga", "Ga", "Ga", "Ga", "Ga", "Ga", "Ga", "Ga", "Ga", "Ga", "Ga", "Ga", "Ga", "Ga", "Ga", "Ga", "Ga", "Ga", "O", "O", "O", "O", "O", "O", "O", "O", "O", "O", "O", "O", "O", "O", "O", "O", "O", "O", "O", "O", "O", "O", "O", "O", "O", "O", "O", "O", "O", "O", "O", "O", "O", "O", "O", "O", "In", "In", "In", "Al", "Al", "Al", "Al", "Al", "Al", "Al", "Al", "Al", "Ga", "Ga", "Ga", "Ga", "Ga", "Ga", "Ga", "Ga", "Ga", "Ga", "Ga", "Ga"], "cell": [[14.667511, 0.0, 0.0], [0.0, 3.023, 0.0], [5.943848, 0.0, 28.094796]], "positions": [[3.308135, 0.0, 0.94896], [6.766791, 0.0, 5.662946], [10.167563, 0.0, 10.336699], [10.541931, 1.5115, 1.003419], [14.020438, 1.5115, 5.697474], [2.791493, 1.5115, 10.316628], [12.996054, 0.0, 1.029577], [1.766935, 0.0, 5.696538], [5.168665, 0.0, 10.383559], [5.667496, 1.5115, 0.955291], [9.071059, 1.5115, 5.636144], [12.461515, 1.5115, 10.280226], [8.196184, 0.0, 1.19407], [11.573979, 0.0, 5.911043], [15.008341, 0.0, 10.600537], [0.915263, 1.5115, 1.195598], [4.292861, 1.5115, 5.895742], [7.695608, 1.5115, 10.546745], [9.842441, 0.0, 3.473333], [13.267011, 0.0, 8.14911], [16.932981, 0.0, 12.728102], [2.585316, 1.5115, 3.427976], [6.004225, 1.5115, 8.103692], [9.355417, 1.5115, 12.787537], [5.096647, 0.0, 3.614032], [8.535278, 0.0, 8.295507], [11.838508, 0.0, 13.013716], [12.366672, 1.5115, 3.643095], [15.804243, 1.5115, 8.3156], [4.718371, 1.5115, 12.972061], [14.794578, 0.0, 3.640913], [3.549481, 0.0, 8.332065], [7.072143, 0.0, 12.996285], [7.506629, 1.5115, 3.653212], [10.928796, 1.5115, 8.342698], [14.152174, 1.5115, 12.935731], [5.001457, 0.0, 0.007814], [8.428721, 0.0, 4.678743], [11.82617, 0.0, 9.328531], [12.300866, 1.5115, 0.019047], [1.097467, 1.5115, 4.689787], [4.52065, 1.5115, 9.326623], [13.04473, 0.0, 4.64293], [16.465893, 0.0, 9.335295], [5.33907, 0.0, 14.007165], [5.761592, 1.5115, 4.627727], [9.190842, 1.5115, 9.323938], [12.460297, 1.5115, 14.04859], [14.688827, 0.0, 1.761342], [3.422493, 0.0, 6.473749], [6.838632, 0.0, 11.147872], [7.31813, 1.5115, 1.777508], [10.70011, 1.5115, 6.481936], [14.086023, 1.5115, 11.086102], [3.433719, 0.0, 2.818064], [6.870824, 0.0, 7.525859], [10.214387, 0.0, 12.200579], [10.699243, 1.5115, 2.868212], [14.131057, 1.5115, 7.562096], [3.097486, 1.5115, 12.137729], [13.387811, 0.0, 15.103832], [16.806584, 0.0, 19.750734], [5.610768, 0.0, 24.443288], [6.328888, 1.5115, 14.979166], [9.721574, 1.5115, 19.650035], [13.159174, 1.5115, 24.395699], [8.564102, 0.0, 14.993704], [11.989464, 0.0, 19.699078], [15.458539, 0.0, 24.374103], [15.958229, 1.5115, 15.227897], [4.785813, 1.5115, 19.91018], [8.269826, 1.5115, 24.633248], [3.868051, 0.0, 15.271628], [7.370665, 0.0, 19.912376], [10.815355, 0.0, 24.590163], [11.005758, 1.5115, 15.28495], [14.498689, 1.5115, 19.939872], [17.965585, 1.5115, 24.653937], [5.710819, 0.0, 17.379402], [9.157419, 0.0, 22.066029], [12.366736, 0.0, 26.864074], [12.75921, 1.5115, 17.517438], [16.210634, 1.5115, 22.20373], [19.729836, 1.5115, 26.885315], [15.255404, 0.0, 17.797926], [18.690621, 0.0, 22.477279], [7.584253, 0.0, 27.136128], [8.17216, 1.5115, 17.720873], [11.605843, 1.5115, 22.416104], [14.902241, 1.5115, 27.125659], [10.432031, 0.0, 17.724612], [13.879318, 0.0, 22.39708], [17.219401, 0.0, 27.099087], [17.574536, 1.5115, 17.674925], [6.367425, 1.5115, 22.346749], [10.001828, 1.5115, 27.110397], [15.262443, 0.0, 13.99269], [4.057282, 0.0, 18.698347], [7.528826, 0.0, 23.412835], [7.962575, 1.5115, 13.994307], [11.364636, 1.5115, 18.688816], [14.821319, 1.5115, 23.415872], [8.794728, 0.0, 18.706704], [12.241037, 0.0, 23.379856], [15.562855, 0.0, 28.080285], [15.902854, 1.5115, 18.733504], [19.345006, 1.5115, 23.402891], [2.329641, 1.5115, -0.050545], [10.172258, 0.0, 15.876792], [13.644308, 0.0, 20.525957], [17.093369, 0.0, 25.219813], [17.651243, 1.5115, 15.829559], [6.492546, 1.5115, 20.493121], [9.983252, 1.5115, 25.242471], [13.637044, 0.0, 16.95328], [17.070608, 0.0, 21.607145], [5.927353, 0.0, 26.297343], [6.584066, 1.5115, 16.822702], [10.027512, 1.5115, 21.492536], [13.268687, 1.5115, 26.283392]]}}, "run_times": ["r²SCAN relaxation of a strained layer in the DFT code, 2 runs (20 atoms): 23 to 51 s each on 16 vCPUs (AMD EPYC).", "r²SCAN bands and permittivity of a strained layer in the DFT code, 2 runs (20 atoms): 168 to 170 s each on 16 vCPUs (AMD EPYC).", "r²SCAN, HSE06, dielectric-dependent hybrid and spin–orbit levels of a strained layer in the DFT code, 2 runs (20 atoms): 39 to 83 s each on 16 vCPUs (AMD EPYC).", "r²SCAN relaxation of the superlattice (120 atoms): 248 s on 16 vCPUs (AMD EPYC)."]}